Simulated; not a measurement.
{"formula": "Ni4Zn3", "space_group": "R-3", "property": "optical response and colour of a metal", "method": {"name": "r²SCAN", "program": "dft", "known_error": "In our tests on 21 metals, its reflectance near 633 nm missed the measured one by 4 percentage points in the median, but by 19 to 28 in copper, TiN and AuAl₂, and in an earlier test by 38 in VN."}, "notes": ["The spectrum is that of independent particles, without local fields or spin–orbit coupling. The free electrons' damping isn't calculated, but taken as 0.1 eV. The transitions between bands are smeared by 0.1 eV, and their lifetimes, which would smooth peaks and dips, are left out.", "A reflectance is a flat surface's at normal incidence, and the colour is that of its mirror reflection in daylight. They and ε are means over polarisations. The film is free-standing and has that mean ε, and the sunlight is AM1.5G. The sphere is far smaller than the wavelength, and a value for a range is a mean over photon energy.", "The lowest plasmon is taken as the first energy at which ε₁ rises through zero with an ε₂ under 2, or under 5 if that zero is sharp. The strongest peak of energy loss can lie far higher. Over 8 eV ε₁ often grazes zero, so the plasmon can be many eV wide, and another zero could have counted. Its energy hasn't been tested against measurement."], "values": {"unscreened_plasma_energy_of_free_electrons_eV": 3.92, "least_unscreened_plasma_energy_over_polarisations_eV": 3.43, "polarisation_of_plasmon_and_onset": "across c", "lowest_plasmon_eV": 14.1, "interband_onset_eV": null, "reflectance_percent": {"450 nm": 47, "550 nm": 59, "633 nm": 63, "650 nm": 63}, "permittivity_at_633_nm": {"ε1": -8.4, "ε2": 17}, "interband_ε2": {"0.5 eV": 77, "0.75 eV": 59, "1 eV": 37, "1.25 eV": 33, "1.5 eV": 24, "2 eV": 16, "3 eV": 7.4, "5 eV": 7.9}, "plasmonic_quality_−ε1/ε2_at_633_nm": 0.48, "colour_CIELAB": {"L*": 81, "a*": -1, "b*": 12, "C*": 12}, "sunlight_absorbed_by_an_opaque_piece_percent": 38, "daylight_through_a_10_nm_film_percent": 31, "width_of_hyperbolic_range_eV": 0.0, "absorption_of_a_small_sphere_in_water_um2_per_um3": {"400 to 700 nm": 24, "700 to 1350 nm": 4.9}, "mean_interband_ε2_from_800_to_2500_nm": 44}, "structure": {"cell": {"a": 10.592, "c": 4.918}, "sites": [["Ni", "3a", 0, 0, 0], ["Ni", "3b", 0, 0, 0.5], ["Ni", "18f", 0.0471, 0.2376, 0.1647], ["Zn", "18f", 0.0466, 0.2353, 0.669]], "relaxed_in": "r²SCAN", "starting_structure": "a calculated one from the Alexandria database"}, "ground_state": {"method": "r²SCAN", "program": "dft", "energy_above_hull_meV_per_atom": 24, "magnetic_order": "none"}, "notes_on_the_results": {"notes": ["The free electrons' plasma energy is 3.92 eV (4.1 across c and 3.4 along c). The plasmon is given for light polarised across c, where the crystal conducts best. That polarisation's ε₁ first rises through zero at 3.07 eV, but with an ε₂ of 7.4 that is too damped to count as a plasmon. The lowest zero that is sharp, or has little loss, is the plasmon at 14.10 eV.", "Up to 8 eV, the mean ε₂ of the transitions between bands has a local peak of 13 at 4.3 eV. For light polarised across c, the ε₂ of the transitions between bands is already over 1 at 0.3 eV, the lowest energy that is looked at, so no onset is given. A clear window, in which it stays under 1 just above the plasmon, is looked for only where the plasmon lies under 5 eV.", "Between 0.5 and 5 eV, a small sphere of it in water absorbs with its most prominent peak at 2.95 eV, where its cross-section for each volume is 38 μm² per μm³ and ε is −1.2 + 7.5i for the polarisation that absorbs most. By 5 eV that cross-section has risen further, to 67. The sphere's plasmon needs ε₁ near −3.5 and a small ε₂.", "From 7.03 eV to 7.11 eV, ε₁ is negative for one polarisation and positive for another, and that is the widest of several such stretches. But to count as hyperbolic it has to be larger in size than ε₂ in both, and no such range is 0.05 eV wide. Within that stretch it comes nearest at 7.04 eV, where ε is 0.02 + 5.2i across c and −0.02 + 5.3i along c."]}, "run_times": {"this_property": ["r²SCAN single point with independent-particle optics (14 atoms, 490 k-points, 245-point k-mesh for the optics, 202 bands, k·p interpolation between the k-points): 65 s on 16 vCPUs (AMD EPYC)."]}}